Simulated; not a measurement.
{"formula": "YCrTaO6", "space_group": "P-31c", "property": "band gap and magnetic moments under pressure", "method": {"name": "r²SCAN+U (U = 1 eV on Cr), from cells of slightly less and more volume with the shape and atoms relaxed, at 0 K", "program": "dft", "known_error": "In our tests of r²SCAN on nine mostly stiff crystals without moments, the gap's dE/d ln V was on average 1.0 eV from the measured one and its dE/dP 7 meV per GPa, though a soft crystal's error per GPa can be many times that, and those tests say nothing of a magnet's slopes."}, "notes": ["The slopes leave out spin–orbit coupling, which can change them.", "The remaining notes are on the crystal's structure and ground state.", "r²SCAN+U can choose the wrong magnetic order, or give one to a crystal that really has none."], "caution": "Some of these results are doubtful; see the notes after them.", "structure": {"cell": {"a": 5.099, "c": 9.709}, "sites": [["Y", "2b", 0, 0, 0], ["Cr", "2c", "1/3", "2/3", 0.25], ["Ta", "2d", "2/3", "1/3", 0.25], ["O", "12i", 0.0097, 0.366, 0.1404]], "relaxed_in": "r²SCAN+U (U = 1 eV on Cr)", "starting_structure": "a calculated one from the Open Quantum Materials Database"}, "values": {"gap_slope_with_pressure_meV_per_GPa": 4.7, "gap_slope_with_log_volume_eV": -0.78, "least_direct_gap_slope_with_log_volume_eV": 0.04, "log_moment_slope_with_log_volume": 0.35, "hydrostatic_bulk_modulus_GPa": 165}, "ground_state": {"method": "r²SCAN+U", "program": "dft", "energy_above_hull_meV_per_atom": 84, "band_gap_eV": 0.54, "band_gap_with_spin_orbit_eV": 0.54, "magnetic_order": "ferromagnetic"}, "notes_on_the_results": {"notes": ["With 2% less and more volume (steps of 0.02 in ln V), and the shape and atoms relaxed, in the same magnetic order, the pressure changes by +3.45 and −3.17 GPa, which is a bulk modulus of 165 GPa. Each 1% of volume changes a by 0.21% and c by 0.58%.", "The r²SCAN+U gap changes by +14 meV when squeezed and by −17 meV when stretched, so dE/d ln V is −0.78 eV and dE/dP is 4.7 meV per GPa.", "The least direct gap changes by −2 meV when squeezed and by −1 meV when stretched, so its dE/d ln V is 0.04 eV and its dE/dP is −0.2 meV per GPa. The two sides differ, so that slope is rough.", "The integral of the spin density's size, which is 0.26 μB per atom, changes by −0.67% when squeezed and by +0.72% when stretched, so d ln m/d ln V is 0.35. The net moment doesn't change.", "A small strain leads to a lower energy, so the structure may be unstable, and these results are for it with its symmetry kept.", "A slope of under 1 eV in the volume is within the method's error, so even its sign is unsure.", "The remaining notes are on the crystal's structure and ground state.", "In our tests on oxides of tetravalent or pentavalent Cr, so narrow a gap in r²SCAN with a U was typically a quarter of HSE06's. So it may be several times too narrow, though the only one that we could set against measurement was too wide."]}, "run_times": {"this_property": ["r²SCAN+U relaxation in a fixed cell, 5 runs (18 atoms, 256 k-points, spin-polarised): from 16 s (1 step) to 38 s (4 steps) on 16 vCPUs (Intel Xeon), summing to 2.2 min.", "r²SCAN+U single point with band energies, 3 runs (18 atoms, 256 k-points, bands at 31 k-points, spin-polarised): 15 to 23 s each on 16 vCPUs (Intel Xeon), summing to 54 s.", "Together these used 49 vCPU-minutes."]}}